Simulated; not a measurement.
{"formula": "ScFeRh4Al2", "space_group": "P4/mmm", "property": "magnetic ground state among collinear orders", "method": {"name": "r²SCAN", "program": "dft", "known_error": "On metals of V to Ni other than oxides and halides in our tests, it told rightly whether a magnet has a net moment or is an antiferromagnet in 82 of 96, made strong magnets' net moments 14% too large on average, and gave moments to 13 of 22 that have no magnetic order. Its competing phases and elements may have used one too. Put on one zero, their energies agreed within 0.13 meV per atom in nine of ten, but about one magnetic run in fifty ended in another state."}, "notes": ["The moments are spins alone, and a site's is that within a sphere whose radius is about 0.4 of its atom's shortest bond.", "Plain r²SCAN's moments in the antiferromagnetic metals that we tested were about right where the measured ones are large, but 1 to 2 μB too high where those are about 2 μB or less. Plain r²SCAN also gives moments, small or large, to many metals that have no magnetic order."], "caution": "Some of these results are doubtful; see the notes after them.", "structure": {"cell": {"a": 4.288, "c": 6.098}, "sites": [["Sc", "1a", 0, 0, 0], ["Fe", "1d", 0.5, 0.5, 0.5], ["Rh", "4i", 0, 0.5, 0.2607], ["Al", "1b", 0, 0, 0.5], ["Al", "1c", 0.5, 0.5, 0]], "relaxed_in": "r²SCAN", "starting_structure": "a calculated one from the Open Quantum Materials Database"}, "values": {"magnetic_order": "antiferromagnetic", "kind_of_order_is_decided_in_this_method": true, "net_moment_μB_per_formula_unit": 0.0, "site_moments_μB": {"Fe": [3.41, -3.41], "Rh": [0.29, -0.29]}, "list_of_orders": [{"order": "the ground state's order (spins opposed in none of the Fe–Fe pairs at 4.29 Å, none at 6.06 Å and all at 6.11 Å)", "energy_meV_per_magnetic_atom": -15.8}, {"order": "parallel spins", "energy_meV_per_magnetic_atom": 0}, {"order": "spins opposed in all of the Fe–Fe pairs at 4.29 Å, none at 6.06 Å and all at 6.11 Å", "energy_meV_per_magnetic_atom": 75}, {"order": "spins opposed in half of the Fe–Fe pairs at 4.29 Å, all at 6.06 Å and none at 6.11 Å", "energy_meV_per_magnetic_atom": 75}]}, "ground_state": {"method": "r²SCAN", "program": "dft", "energy_above_hull_meV_per_atom": 0}, "notes_on_the_results": {"notes": ["By their coarse meshes of k-points, the list's energies can be several meV off.", "Spins are parallel out to 6.06 Å, and opposed in all of the Fe–Fe pairs at 6.10 Å and in all at 7.46 Å. The spins form alternating (001) layers, 6.1 Å apart.", "This is the lowest state found from eight collinear starts. The list's distances and energies, per Fe, are from rougher runs with fewer k-points, on the structure relaxed from parallel spins. With the two compared states relaxed and with the full k-points, this state lies 19.3 meV per Fe below parallel spins. The list leaves out further states, from +92 up."]}}